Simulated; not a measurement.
{"title": "Infrared bands of the groups that end hydroxylated bixbyite In₂O₃(111), with 3.4 bridging OH per nm²", "sort": "a face's ending", "surface": "hydroxylated bixbyite In₂O₃(111), with 3.4 bridging OH per nm²", "series": [{"series": "faces that are ended with OH", "what_changes": "the surface", "here": "hydroxylated bixbyite In₂O₃(111), with 3.4 bridging OH per nm²"}], "method": {"structures": "The slab was cut from the bulk crystal, with 3 trilayers, of which the lowest is held. Water was split on it, at places that were sought with the learned potential PET-MAD and ranked in r²SCAN+rVV10. Its back has the same ending, which is held too. r²SCAN+rVV10 in our DFT code relaxed the slab. The periodic cell is 14.32 by 14.32 Å at 120°, with about 10 Å of vacuum along z. For this record each method relaxed all but the 49 held atoms again, in that same cell, by our quasi-Newton optimiser on VASP's forces, to 0.015 eV/Å unless a doubt says otherwise.", "dft": "Plane-wave PAW DFT in VASP 6.6.1, with a cutoff of 520 eV, the Γ point alone, Gaussian smearing of 0.01 eV, a dipole correction, and no spin unless a note says so. A value is r²SCAN+rVV10's unless it names another method.", "vibrations": "Each method's force constants are from central differences of its forces, at ±0.03 Å, or ±0.015 Å for an H on C, N, O, F or another H. Only the atoms whose positions are listed move: the top's ending groups, and usually the atoms that hold them. The others are held in place, and atoms that a translation of the slab relates share their constants.", "bands": "A band gathers nearby modes with one assignment, and gives their summed intensity and their mean wavenumber, weighted by the intensities of r²SCAN+rVV10's modes. Another method's modes, and those with every moving H replaced by D, are matched by overlap, and left out where that is poor. Modes under 300 cm⁻¹ aren't given, nor the slab's own, nor most that are dark because like groups move out of phase. A band's coupling is the kinetic energy that the held neighbours would have as free masses, as a share of its own. It's stated from 4%, where the band is less sure, and the band is left out from 8%, or from 30% for a ligand's own motion. Some that are given still lie among the slab's own phonons, and would mix with them.", "assignments": "Our code makes the assignments, by each bond's share of the potential energy and the bends' kinetic energies. Shares are rough for bends, and for bonds in a ring or a bridge, so a name with a share under half is unsure too. “On” lists a group's bonded neighbours, and a dash says nothing of a bond's order. Symmetric and antisymmetric compare a bridge's bonds to like atoms, and otherwise the like bonds of the atom that is named first. A force constant is the Cartesian one between the bond's two atoms, along the bond, and not a valence one.", "intensities": "An intensity is the usual double-harmonic one, per mole of cells, for only the named directions of the field. The normal one is from the slope of the whole cell's dipole, so it includes the slab's screening, and is that for a field in the vacuum. The in-plane one sums both directions, from PBEsol's Born charges by perturbation theory, with no dipole correction. These are rough on so few k-points, and what their sum misses zero by is taken off the slab's own heavy atoms. ", "anharmonicity": "“With anharmonicity” is an estimate for stretches of H, which takes each bond as a Morse oscillator whose exponent is from DFT's forces at ±0.06 Å, with one exponent for all of a carbon's H. It's rough for hydrogen-bonded groups."}, "known_errors": ["Against 27 measured bands of groups on oxides and nitrides, mostly as powders or films, r²SCAN+rVV10's wavenumbers (with anharmonicity for stretches of H, and otherwise harmonic) are a median 1.5% off, or 27 cm⁻¹, with 11 too high. 25 are within 6%, and the worst is 9% off. Of 24 differences of 20 cm⁻¹ or more between like bands, 19 have the right sign, and their median error is 60%. 2 more measured bands couldn't be matched with a calculated one. 1 hadn't finished, and couldn't turn the verdict. That missed our marks, which were a median of 2.5%, nine in ten within 6%, four signs in five, and differences to 50%.", "Intensities weren't checked on surfaces. In 21 measured bands of 8 small gases, r²SCAN+rVV10's are a median 18% off, and lie between 0.7 and 1.6 times the measured ones, which are themselves unsure by 10 to 20%.", "On 10 structures, letting one more shell of atoms move moved the bands above 1200 cm⁻¹ by a median of under 0.1% (at most 0.9%), and moved or split the lower ones by a median 0.7% (at most 7.4%). The former's intensities of over 10 km/mol changed by a median of under 1% (at most 87%).", "On 10 structures, a cutoff of 800 eV with finer grids (or on a metal a finer k-mesh and semicore shells) moved the bands above 1200 cm⁻¹ by a median 0.4% (at most 0.9%), and moved or split the lower ones by a median 0.2% (at most 2.1%). The former's intensities of over 10 km/mol changed by a median 3% (at most 25%).", "Wavenumbers are unscaled, and are for this one structure at rest, with its periodic images moving in phase. Overtones, Fermi resonances, line widths, temperature, other conformers and sites, and coupling to groups that are held are all left out."], "on_this_surface": {"moving_atoms": "H₆O₆", "modes_given": "15 of 36", "bands": [{"assignment": "O–H stretch of OH on two In", "at": "O130 O131 O132", "modes": 3, "harmonic_per_cm": {"r²SCAN+rVV10": 3802, "rev-vdW-DF2": 3668, "PBEsol": 3702}, "with_anharmonicity_per_cm": 3614, "harmonic_with_D_per_cm": 2768, "normal_intensity_km_per_mol": {"r²SCAN+rVV10": 37, "rev-vdW-DF2": 39, "PBEsol": 46}, "in_plane_intensity_km_per_mol": {"PBEsol": 1.2}, "bond_Å": {"r²SCAN+rVV10": 0.962, "rev-vdW-DF2": 0.973, "PBEsol": 0.973}, "force_constant_eV_per_Å2": 50.1}, {"assignment": "O–H stretch of OH on three In", "at": "O127 O128 O129", "modes": 3, "harmonic_per_cm": {"r²SCAN+rVV10": 3783, "rev-vdW-DF2": 3654, "PBEsol": 3687}, "with_anharmonicity_per_cm": 3597, "harmonic_with_D_per_cm": 2755, "normal_intensity_km_per_mol": {"r²SCAN+rVV10": 47, "rev-vdW-DF2": 44, "PBEsol": 48}, "in_plane_intensity_km_per_mol": {"PBEsol": 2.9}, "bond_Å": {"r²SCAN+rVV10": 0.964, "rev-vdW-DF2": 0.974, "PBEsol": 0.974}, "force_constant_eV_per_Å2": 49.5}, {"assignment": "bend of OH on two In", "at": "O130 O131 O132", "modes": 3, "harmonic_per_cm": {"r²SCAN+rVV10": 757, "rev-vdW-DF2": 742, "PBEsol": 748}, "range_per_cm": [752, 760], "harmonic_with_D_per_cm": 567, "normal_intensity_km_per_mol": {"r²SCAN+rVV10": 0.7, "rev-vdW-DF2": 0.4, "PBEsol": 0.5}, "in_plane_intensity_km_per_mol": {"PBEsol": 150}}, {"assignment": "bend of OH on three In", "at": "O127 O128 O129", "modes": 3, "harmonic_per_cm": {"r²SCAN+rVV10": 647, "rev-vdW-DF2": 638, "PBEsol": 635}, "range_per_cm": [642, 678], "harmonic_with_D_per_cm": 491, "normal_intensity_km_per_mol": {"r²SCAN+rVV10": 0.3, "rev-vdW-DF2": 0.5, "PBEsol": 0.6}, "in_plane_intensity_km_per_mol": {"PBEsol": 320}}, {"assignment": "bend of OH on three In", "at": "O127 O128 O129", "modes": 3, "harmonic_per_cm": {"r²SCAN+rVV10": 581, "rev-vdW-DF2": 564, "PBEsol": 563}, "range_per_cm": [576, 584], "harmonic_with_D_per_cm": 433, "normal_intensity_km_per_mol": {"r²SCAN+rVV10": 6.1, "rev-vdW-DF2": 5.5, "PBEsol": 5.1}, "in_plane_intensity_km_per_mol": {"PBEsol": 490}}], "strongest_left_out_for_their_coupling": ["bend of OH on two In", "symmetric In–O stretch of OH on three In", "symmetric In–O stretch of OH on two In", "antisymmetric In–O stretch of OH on three In"], "agreement": "rev-vdW-DF2's wavenumbers lie a mean 2.6% below r²SCAN+rVV10's, and it agrees on the order of 3 of 3 pairs of bands 20 to 200 cm⁻¹ apart. PBEsol's wavenumbers lie a mean 2.3% below r²SCAN+rVV10's, and it agrees on the order of 3 of 3 pairs of bands 20 to 200 cm⁻¹ apart.", "positions_Å": "O127 0.03 1.94 14.19; O128 -1.70 -0.95 14.19; O129 1.67 -1.00 14.19; O130 -5.23 -0.51 14.48; O131 3.06 -4.27 14.48; O132 2.17 4.79 14.48; H133 -0.11 1.95 15.15; H134 -1.64 -1.07 15.14; H135 1.75 -0.88 15.15; H136 2.91 -4.43 15.42; H137 2.38 4.74 15.42; H138 -5.30 -0.31 15.42"}, "run_times": ["r²SCAN+rVV10 relaxation in VASP, after a rough warm-up in PBEsol (138 atoms): 2,102 s on 32 vCPUs (Intel Xeon).", "r²SCAN+rVV10 force constants and dipole derivatives by finite differences in VASP, after a rough warm-up in PBEsol, 6 runs (138 atoms): 6,676 to 10,018 s each on 32 vCPUs (AMD EPYC).", "rev-vdW-DF2 relaxation in VASP, after a rough warm-up in PBEsol (138 atoms): 4,054 s on 32 vCPUs (AMD EPYC).", "rev-vdW-DF2 force constants and dipole derivatives by finite differences in VASP, after a rough warm-up in PBEsol, 3 runs (138 atoms): 3,106 to 4,774 s each on 32 vCPUs (AMD EPYC).", "PBEsol relaxation in VASP, after a rough warm-up in PBEsol (138 atoms): 1,071 s on 32 vCPUs (Intel Xeon).", "PBEsol force constants and dipole derivatives by finite differences in VASP, after a rough warm-up in PBEsol, 2 runs (138 atoms): 2,960 to 4,494 s each on 32 vCPUs (AMD EPYC).", "PBEsol Born charges by perturbation theory in VASP, after a rough warm-up in PBEsol (138 atoms): 7,136 s on 32 vCPUs (AMD EPYC)."]}